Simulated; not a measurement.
{"formula": "Ce2SBr2", "space_group": "R-3m", "property": "magnetic ground state among collinear orders", "method": {"name": "r²SCAN+rVV10", "program": "dft", "known_error": "On compounds of Ce, Yb and the actinides in our tests, it told rightly whether a magnet has a net moment or is an antiferromagnet in 29 of 41, and gave moments to 30 of 43 that have no magnetic order. Its competing phases and elements may have used any of our builds. Put on one zero, their energies agreed within 0.13 meV per atom in nine of ten, but about one magnetic run in fifty ended in another state."}, "notes": ["The moments are spins alone, and a site's is that within a sphere whose radius is about 0.4 of its atom's shortest bond.", "r²SCAN leaves the 4f electron of trivalent Ce at the Fermi level, which can make an insulator a metal. A partly filled 4f shell has several states in r²SCAN, and a calculation can end in one that is up to 0.1 eV per atom above the lowest.", "Without a U, r²SCAN+rVV10 can turn an insulating oxide or halide with moments into a metal.", "r²SCAN+rVV10 can give a metal moments that are too large, or that the real one lacks, and can choose the wrong order.", "The moment on Ce is the spin alone, without the orbital moment, which opposes the spin and is usually larger."], "caution": "Some of these results are doubtful; see the notes after them.", "values": {"magnetic_order": "antiferromagnetic", "kind_of_order_is_decided_in_this_method": false, "net_moment_μB_per_formula_unit": 0.0, "site_moments_μB": {"Ce": [1.04, -1.04]}, "list_of_orders": [{"order": "the ground state's order (spins opposed in 2/3 of the Ce–Ce pairs at 3.92 Å, none at 5.66 Å and none at 6.84 Å)", "energy_meV_per_magnetic_atom": -112}, {"order": "spins opposed in none of the Ce–Ce pairs at 3.92 Å, none at 5.66 Å and all at 6.84 Å", "energy_meV_per_magnetic_atom": -108}, {"order": "spins opposed in 1/3 of the Ce–Ce pairs at 3.92 Å, all at 5.66 Å and none at 6.84 Å", "energy_meV_per_magnetic_atom": -103}, {"order": "spins opposed in 1/3 of the Ce–Ce pairs at 3.92 Å, all at 5.66 Å and all at 6.84 Å", "energy_meV_per_magnetic_atom": -103}, {"order": "parallel spins", "energy_meV_per_magnetic_atom": 0}]}, "structure": {"cell": {"a": 4.13, "c": 29.71}, "sites": [["Ce", "6c", 0, 0, 0.3856], ["S", "3a", 0, 0, 0], ["Br", "6c", 0, 0, 0.218]], "relaxed_in": "r²SCAN+rVV10", "starting_structure": "a calculated one from the Alexandria database"}, "ground_state": {"method": "r²SCAN+rVV10", "program": "dft", "energy_above_hull_meV_per_atom": 0}, "notes_on_the_results": {"notes": ["By their coarse meshes of k-points, the list's energies can be several meV off.", "The magnetic order is undecided, since the states that were compared may fill their orbitals differently. The values are for the one that ends lowest. Spins are opposed in 2/3 of the Ce–Ce pairs at 3.92 Å and in 2/3 at 4.13 Å. The spins form alternating (110) layers, 2.1 Å apart. The pairs that S bridges at over 140° are Ce–S–Ce at 5.69 Å (180°), all parallel.", "This is the lowest state, but for one that is told of below, found from 13 collinear starts. The list's distances and energies, per Ce, are from rougher runs with fewer k-points, on the structure relaxed from parallel spins. With the two compared states relaxed and with the full k-points, this state lies 5.4 meV per Ce below parallel spins. The list leaves out further states, from −75 up.", "An earlier run with moments ended about 41 meV per atom below the ground state that is given, in a state of the electrons that the final runs didn't find again. So the crystal's energy is probably too high by about that, and the differences between its magnetic orders are in doubt.", "In its magnetic order, a distortion strains the crystal by up to 0.3%, which is averaged out in the structure that is given.", "The list's differences are far larger than the final runs', so its states probably have other fillings of the orbitals, and those differences aren't couplings of the spins."]}}